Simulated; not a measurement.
{"formula": "CaSeO4", "space_group": "I4_1/amd", "property": "effective masses", "method": {"name": "r²SCAN without spin–orbit coupling or phonons, as the bare bands' conductivity masses, averaged over each edge's carriers at 300 K", "program": "The DFT code and BoltzTraP2 26.3.1", "known_error": "We have no test on bands as narrow as its holes', whose masses depend strongly on the functional, and whose real carriers often hop as small polarons, while in our tests the electrons' masses of 12 semiconductors were 8% off HSE06's."}, "notes": ["A carrier's mass is the harmonic mean over directions.", "The distance to the next band is the least at one k-point, among the states within 0.1 eV of the edge.", "The remaining notes are on the crystal's structure and ground state.", "The gap in r²SCAN is typically 20 to 30% too narrow, by our tests."], "structure": {"origin_choice": 2, "cell": {"a": 7.219, "c": 6.324}, "sites": [["Ca", "4a", 0, 0.75, 0.125], ["Se", "4b", 0, 0.25, 0.375], ["O", "16h", 0, 0.072, 0.2129]], "relaxed_in": "r²SCAN", "starting_structure": "a calculated one from the Open Quantum Materials Database"}, "values": {"electron_mass_mₑ": 0.56, "electron_masses_by_direction_mₑ": {"in the ab plane": 0.59, "along c": 0.51}, "electron_density_of_states_mass_mₑ": 0.55, "effective_density_of_conduction_states_at_300_K_per_cm3": 1e+19, "conduction_bottom_at": "Γ", "distance_to_the_next_conduction_band_eV": 1.54, "hole_mass_mₑ": 4.0, "hole_masses_by_direction_mₑ": {"in the ab plane": 3.2, "along c": 7.9}, "hole_density_of_states_mass_mₑ": 5.6, "effective_density_of_valence_states_at_300_K_per_cm3": 3.4e+20, "valence_top_at": "Γ", "distance_to_the_next_valence_band_eV": 0.01}, "ground_state": {"method": "r²SCAN", "program": "dft", "energy_above_hull_meV_per_atom": 0, "magnetic_order": "none"}, "run_times": {"this_property": ["r²SCAN single point with band energies (12 atoms, 4×4×4 k-mesh, bands at 40 k-points): 9 s on 4 vCPUs (AMD EPYC).", "r²SCAN single point with band energies, 4 runs (12 atoms, 4×4×4 k-mesh): from 6 s to 10 s (both of those: bands at 320 k-points) on 16 vCPUs (AMD EPYC), summing to 34 s.", "BoltzTraP2, band interpolation and Boltzmann transport (12 atoms, 7 bands, 330 irreducible k-points): 7 s on 4 vCPUs (AMD EPYC).", "Together these used 10 vCPU-minutes."]}}